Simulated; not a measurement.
{"formula": "RbNa2RhH6", "space_group": "P-3m1", "property": "orbital make-up of the electronic states", "method": {"name": "r²SCAN, with Löwdin's projections of the states", "program": "our DFT code", "known_error": "In our tests on 61 crystals, our DFT code and VASP agreed within 0.05 eV on a centre and 1 point on a share nine times in ten, but another choice of orbitals often changes a share by 10 to 60% of itself, and typically moves a centre by 0.1 eV, or by 0.3 for an early metal's d and 0.7 for a metal's p."}, "notes": ["Our DFT code projects the states on free atoms' orbitals, made orthogonal by Löwdin's method, and our own script averages over energy, so counts and shares are approximate.", "A shell's centre is the mean energy of the middle 80% of its filled states, over all its element's atoms, and its marks are the means around their 10% and 90% points. Its count includes its share of the bonds, so a formally empty shell has one too.", "Energies are from the valence-band top, and states are counted down to −12 eV, or −17 for Rb 4p. A shell may have gaps between its marks, so its centre is a mean and needn't be a level. Weight in a distant band can pull a mark far out, and the centre too.", "The shares of the highest filled and the lowest empty state are means over any states that are degenerate with them. Those within 0.3 eV can differ, since a flatter band nearby can outweigh that state.", "These states are calculated without spin–orbit coupling, which would split Rb 4p.", "The remaining notes are on the crystal's structure and ground state.", "The gap in r²SCAN is typically 20 to 30% too narrow, by our tests."], "caution": "Some of these results are doubtful; see the notes after them.", "values": {"filled_shells": {"Rb 4p": {"electrons_per_atom": 6.0, "centre_eV": -10.69, "lower_mark_eV": -10.8, "upper_mark_eV": -10.4}, "Rh 4d": {"electrons_per_atom": 8.4, "centre_eV": -0.9, "lower_mark_eV": -3.4, "upper_mark_eV": 0.0}, "H 1s": {"electrons_per_atom": 1.3, "centre_eV": -1.82, "lower_mark_eV": -4.1, "upper_mark_eV": -0.5}}, "shares_within_0.3_eV_of_the_valence_band_top_percent": {"Rh 4d": 93, "H 1s": 5, "the rest": 2}, "shares_within_0.3_eV_of_the_conduction_band_bottom_percent": {"H 1s": 8, "the rest": 92}, "shares_of_the_highest_filled_state_percent": {"Rh 4d": 99, "the rest": 1}, "shares_of_the_lowest_empty_state_percent": {"H 1s": 5, "the rest": 95}}, "structure": {"cell": {"a": 5.302, "c": 6.966}, "sites": [["Rb", "1a", 0, 0, 0], ["Na", "2d", "1/3", "2/3", 0.4345], ["Rh", "1b", 0, 0, 0.5], ["H", "6i", 0.1447, 0.8553, 0.6434]], "relaxed_in": "r²SCAN", "starting_structure": "a calculated one from the Alexandria database"}, "ground_state": {"method": "r²SCAN", "program": "our DFT code", "energy_above_hull_meV_per_atom": 41, "magnetic_order": "none"}, "notes_on_the_results": {"notes": ["The highest energy at which Rb 4p holds most of the states is −10.41 eV, and the next band begins 5.50 eV above that.", "The rest of the states lies in shells that aren't named, such as most elements' outer s, or in no orbital, as between the atoms. At the conduction-band bottom it is so large that the named shells are a poor description. Most metals' empty p shells aren't projected on, so their neighbours' counts and shares take in part of that weight."]}, "run_times": {"this_property": ["Our DFT code, r²SCAN single point with density of states (10 atoms, 144 k-points, 1,152-point k-mesh for the density of states): 10 s on 16 vCPUs (Intel Xeon)."]}}